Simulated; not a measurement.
{"formula": "CdTe", "space_group": "F-43m", "property": "a first look at the mean thermal expansion and, from orthorhombic up, each axis's", "method": {"name": "quasi-harmonic phonons in a learned potential, starting from the crystal as relaxed in r²SCAN+rVV10", "program": "the learned potential PET-OMAD", "settings": {"potential": "PET-OMAD"}, "run_in": "PET-OMAD", "by_quantity": ["bulk modulus: PET-OMAD, Reuss's bound at 300 K, on a structure that the potential relaxed and DFT didn't", "Grüneisen parameter, linear thermal expansion: PET-OMAD, quasi-harmonic to first order, on a structure that the potential relaxed and DFT didn't, at 300 K", "heat capacity: PET-OMAD, quasi-harmonic to first order, at constant pressure, on a structure that the potential relaxed and DFT didn't, at 300 K", "mean linear thermal expansion: PET-OMAD, quasi-harmonic to first order, on a structure that the potential relaxed and DFT didn't"], "in_general": "The potential, not DFT, relaxes the crystal, whose phonons are calculated with it pulled and pushed. Grüneisen's relation gives the expansion, at the volume of 0 K. A potential's phonons can change erratically with strain. Which axis expands most is often wrong. The potential gives the forces and stresses. Our own scripts relax the crystal and take its compliance and force constants by finite differences, phonopy interpolates those, and the scripts sum over the modes.", "caveats": ["This first-order formula was chosen here over the full quasi-harmonic one because it matched measured expansions better, and this crystal may have been among those compared."]}, "structure": {"cell": {"a": 6.52}, "sites": [["Cd", "4a", 0, 0, 0], ["Te", "4c", 0.25, 0.25, 0.25]], "relaxed_in": "r²SCAN+rVV10", "starting_structure": "a measured one from the Crystallography Open Database"}, "values": {"mean_linear_thermal_expansion_at_300_K_by_a_learned_potential_in_10⁻⁶/K": 6.5, "mean_linear_thermal_expansion_from_300_to_1000_K_by_a_learned_potential_in_10⁻⁶/K": 6.8, "mean_Grüneisen_parameter_at_300_K_by_a_learned_potential": 0.66, "thermal_pressure_coefficient_at_300_K_by_a_learned_potential_in_MPa/K": 0.77, "Reuss_bulk_modulus_at_300_K_by_a_learned_potential_in_GPa": "39.3 (and 40.2 at 0 K without vibrations)", "heat_capacity_at_constant_pressure_at_300_K_by_a_learned_potential_in_J/(K·mol_of_atoms)": 24.4, "thermal_expansion_along_a_at_300_K_by_a_learned_potential_in_10⁻⁶/K": 6.5, "thermal_expansion_along_b_at_300_K_by_a_learned_potential_in_10⁻⁶/K": 6.5, "thermal_expansion_along_c_at_300_K_by_a_learned_potential_in_10⁻⁶/K": 6.5}, "notes_on_the_results": {"notes": ["Thermal expansion, quasi-harmonic to first order, in the learned potential PET-OMAD, which learned PBEsol. The potential itself relaxed the crystal, to 34.27 Å³ per atom, and every value here is for that structure, which DFT didn't relax. The phonons are on a dense mesh, with the crystal pulled and pushed a little. It leaves out electrons, spins, defects, melting and other changes of phase, and any anharmonicity beyond the modes' shift with strain.", "At 300 K the mean linear coefficient is 6.5 × 10⁻⁶/K. The mean coefficient is 3.8 at 100 K, 6.0 at 200 K, 6.7 at 400 K, 6.8 at 500 K, 6.8 at 700 K, 6.9 at 1000 K and 6.9 at 1300 K, and averages 6.8 from 300 to 1000 K. The modes and the stiffness are kept as at 0 K, so a real crystal's coefficient usually rises further when hot.", "At 300 K the coefficient is the mean Grüneisen parameter, 0.66, times the heat capacity, 1.18 J/(K cm³), over three times the bulk modulus, 39.8 GPa by Reuss's bound, all at the volume that zero-point motion gives at 0 K. The first two multiply to the thermal pressure coefficient, by which the pressure rises at fixed volume: 0.77 MPa/K.", "The lowest third of the modes, at 37 cm⁻¹ on average and with 56% of their kinetic energy on Cd, have a Grüneisen parameter of −1.39, and add −4.7 × 10⁻⁶/K to the mean coefficient. For the middle third (117 cm⁻¹, 50% on Cd) those are 1.49 and 4.9, and for the highest (150 cm⁻¹, 57% on Te) 1.95 and 6.3.", "Modes with a negative Grüneisen parameter, which stiffen as the crystal swells, take 4.8 × 10⁻⁶/K from the mean coefficient, which is 43% of what the rest adds. They lie at 36 cm⁻¹ on average, with 57% of their kinetic energy on Cd.", "Zero-point motion changes the static crystal's volume by +0.31%, and warming to 300 K by a further +0.35%. That takes the bulk modulus from the static crystal's 40.2 GPa to 39.3. The heat capacity at 300 K is 24.3 J/(K·mol of atoms) at constant volume, and 24.4 at constant pressure."]}, "run_times": {"this_calculation": ["The learned potential PET-OMAD, relaxation (2 atoms): 9 s on 4 vCPUs (AMD EPYC).", "The learned potential PET-OMAD, relaxation, and quasi-harmonic phonons in supercells (2-atom unit cell): 20 s on 4 vCPUs (AMD EPYC).", "Together these used 1.9 vCPU-minutes."]}}